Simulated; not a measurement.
{"material": "amorphous Er₀.₆Si₀.₄O₁.₇ on GaN", "family": "amorphous insulators on GaN and silicon carbide", "design": {"channel": "GaN", "host": "Er", "guest": "Si", "share": 0.4, "nitrogen": 0}, "what": "one periodic stack of amorphous Er₀.₆Si₀.₄O₁.₇ and GaN(0001), with two interfaces", "formula": "Er24Ga120H18N120O77Si16", "method": "Quenched from the melt with the learned potential PET-MAD, and partly relaxed in r²SCAN (our DFT code) with the channel's inner planes held. The barriers use this stack's line-up, HSE06 edges for the channel, and dielectric-dependent PBE0 edges for the vibrating glass. The channel is two mirrored halves, whose backs are capped with hydrogen and face each other across a gap.", "check_against_measurements": {"summary": "Barriers for holes were compared with 18 photoemission values from three groups, mostly of simple oxides on GaN. A change of insulator within one group's values was 0.63 eV off, against 1.03 eV for predicting no change, but among the metal oxides alone it was hardly better than predicting no change. Barriers for electrons failed the same check (1.6 eV off, no better than no change), and oxynitrides, the interface's own dipole and the other properties are unchecked.", "properties": {"barrier for holes": {"bar": "missed, with an error in a change of 0.63 eV, where 0.5 was allowed and predicting no change gives 1.03", "least_change_taken_as_resolved": "0.65 eV"}}, "failed": {"barrier for electrons": "an error in a change of 1.63 eV, against a bar of 0.50 and 1.60 for predicting no change"}}, "known_limit": "Against 12 measured cases on GaN and SiC, ten of this method's conduction edges were within about 0.8 eV, as often high as low. MgO's was about 3 eV too low, and that of an oxide of Al and Ti 1.5 eV too high. So a change in the barrier for electrons between insulators was no better than predicting none. Where our DFT code holds a lanthanide's 4f shell in the core, it uses pslibrary's PAW files with an added f projector. That projector was set by agreement with VASP, so a repeat in VASP isn't wholly independent.", "caveats": ["The learned potential treated Er as Y. DFT has Er with its 4f shell in the core, so the edges leave out any 4f levels.", "By our own rule, a cell is partly crystallised if its cations' strongest Bragg peak is over half a perfect crystal's. Glassy ones have 0.15 to 0.4 of it, and some lie between.", "The hybrid's gaps of these glasses can miss those of real films by about 2 eV either way. Silica's is 9.9 eV against a measured 8.9 (Afanas'ev and Stesmans, 2000), and MgO's barriers on GaN are 2.3 eV for holes and 0.1 for electrons, against a measured 1.2 and 2.8 (Supardan and colleagues, 2019)."], "quench_ps": 13.8, "partly_crystallised": false, "strongest_bragg_peak_of_the_cations": 0.213, "barriers_ev": {"electrons": 2.451, "holes": 1.244}, "r2scan_gap_at_one_k_point_ev": 2.355, "largest_force_left_ev_angstrom": 0.079, "structure_from_learned_potential": {"lattice_angstrom": [[9.567, 5.524, 0.0], [-9.567, 5.524, 0.0], [0.0, 0.0, 46.228]], "sites_fractional": [["Ga", 0.9925, 0.5021, 0.6051], ["Ga", 0.161, 0.8332, 0.61], ["Ga", 0.9905, 0.9968, 0.6072], ["Ga", 0.1653, 0.332, 0.6063], ["Ga", 0.3224, 0.6602, 0.6101], ["Ga", 0.3271, 0.1668, 0.6018], ["Ga", 0.4945, 0.4968, 0.6058], ["Ga", 0.6585, 0.8349, 0.6079], ["Ga", 0.4903, 0.9953, 0.6081], ["Ga", 0.6573, 0.3245, 0.6044], ["Ga", 0.8241, 0.6615, 0.6046], ["Ga", 0.8332, 0.169, 0.6077], ["N", 0.1606, 0.6686, 0.594], ["N", 0.3258, 0.997, 0.5932], ["N", 0.1559, 0.1627, 0.5919], ["N", 0.3294, 0.4989, 0.5929], ["N", 0.4886, 0.8279, 0.5942], ["N", 0.4971, 0.3337, 0.5911], ["N", 0.6592, 0.6671, 0.5934], ["N", 0.8259, 0.9987, 0.5931], ["N", 0.6605, 0.159, 0.593], ["N", 0.8247, 0.4951, 0.5912], ["N", 0.9938, 0.8299, 0.5941], ["N", 0.0007, 0.3375, 0.5935], ["Ga", 0.1669, 0.6678, 0.5515], ["Ga", 0.3326, 0.9982, 0.5508], ["Ga", 0.1642, 0.1661, 0.5501], ["Ga", 0.3328, 0.5007, 0.5509], ["Ga", 0.4981, 0.8323, 0.5518], ["Ga", 0.5006, 0.3343, 0.5495], ["Ga", 0.6654, 0.6672, 0.5508], ["Ga", 0.8321, 0.9996, 0.5511], ["Ga", 0.6659, 0.1648, 0.5509], ["Ga", 0.8326, 0.4994, 0.5497], ["Ga", 0.0005, 0.8334, 0.5513], ["Ga", 0.0001, 0.3337, 0.5509], ["N", 0.0, 0.5, 0.5369], ["N", 0.1667, 0.8333, 0.5369], ["N", 0.0, 0.0, 0.5369], ["N", 0.1667, 0.3333, 0.5369], ["N", 0.3333, 0.6667, 0.5369], ["N", 0.3333, 0.1667, 0.5369], ["N", 0.5, 0.5, 0.5369], ["N", 0.6667, 0.8333, 0.5369], ["N", 0.5, 0.0, 0.5369], ["N", 0.6667, 0.3333, 0.5369], ["N", 0.8333, 0.6667, 0.5369], ["N", 0.8333, 0.1667, 0.5369], ["Ga", 0.0, 0.5, 0.4946], ["Ga", 0.1667, 0.8333, 0.4946], ["Ga", 0.0, 0.0, 0.4946], ["Ga", 0.1667, 0.3333, 0.4946], ["Ga", 0.3333, 0.6667, 0.4946], ["Ga", 0.3333, 0.1667, 0.4946], ["Ga", 0.5, 0.5, 0.4946], ["Ga", 0.6667, 0.8333, 0.4946], ["Ga", 0.5, 0.0, 0.4946], ["Ga", 0.6667, 0.3333, 0.4946], ["Ga", 0.8333, 0.6667, 0.4946], ["Ga", 0.8333, 0.1667, 0.4946], ["N", 0.1667, 0.6667, 0.4807], ["N", 0.3333, 1.0, 0.4807], ["N", 0.1667, 0.1667, 0.4807], ["N", 0.3333, 0.5, 0.4807], ["N", 0.5, 0.8333, 0.4807], ["N", 0.5, 0.3333, 0.4807], ["N", 0.6667, 0.6667, 0.4807], ["N", 0.8333, 1.0, 0.4807], ["N", 0.6667, 0.1667, 0.4807], ["N", 0.8333, 0.5, 0.4807], ["N", 0.0, 0.8333, 0.4807], ["N", 1.0, 0.3333, 0.4807], ["Ga", 0.1667, 0.6667, 0.4384], ["Ga", 0.3333, 1.0, 0.4384], ["Ga", 0.1667, 0.1667, 0.4384], ["Ga", 0.3333, 0.5, 0.4384], ["Ga", 0.5, 0.8333, 0.4384], ["Ga", 0.5, 0.3333, 0.4384], ["Ga", 0.6667, 0.6667, 0.4384], ["Ga", 0.8333, 1.0, 0.4384], ["Ga", 0.6667, 0.1667, 0.4384], ["Ga", 0.8333, 0.5, 0.4384], ["Ga", 0.0, 0.8333, 0.4384], ["Ga", 1.0, 0.3333, 0.4384], ["N", 0.0, 0.5, 0.4245], ["N", 0.1667, 0.8333, 0.4245], ["N", 0.0, 0.0, 0.4245], ["N", 0.1667, 0.3333, 0.4245], ["N", 0.3333, 0.6667, 0.4245], ["N", 0.3333, 0.1667, 0.4245], ["N", 0.5, 0.5, 0.4245], ["N", 0.6667, 0.8333, 0.4245], ["N", 0.5, 0.0, 0.4245], ["N", 0.6667, 0.3333, 0.4245], ["N", 0.8333, 0.6667, 0.4245], ["N", 0.8333, 0.1667, 0.4245], ["Ga", 0.0, 0.5, 0.3822], ["Ga", 0.1667, 0.8333, 0.3822], ["Ga", 0.0, 0.0, 0.3822], ["Ga", 0.1667, 0.3333, 0.3822], ["Ga", 0.3333, 0.6667, 0.3822], ["Ga", 0.3333, 0.1667, 0.3822], ["Ga", 0.5, 0.5, 0.3822], ["Ga", 0.6667, 0.8333, 0.3822], ["Ga", 0.5, 0.0, 0.3822], ["Ga", 0.6667, 0.3333, 0.3822], ["Ga", 0.8333, 0.6667, 0.3822], ["Ga", 0.8333, 0.1667, 0.3822], ["N", 0.1667, 0.6667, 0.3684], ["N", 0.3333, 1.0, 0.3684], ["N", 0.1667, 0.1667, 0.3684], ["N", 0.3333, 0.5, 0.3684], ["N", 0.5, 0.8333, 0.3684], ["N", 0.5, 0.3333, 0.3684], ["N", 0.6667, 0.6667, 0.3684], ["N", 0.8333, 1.0, 0.3684], ["N", 0.6667, 0.1667, 0.3684], ["N", 0.8333, 0.5, 0.3684], ["N", 0.0, 0.8333, 0.3684], ["N", 1.0, 0.3333, 0.3684], ["H", 0.3333, 1.0, 0.3463], ["H", 0.1667, 0.1667, 0.3463], ["H", 0.3333, 0.5, 0.3463], ["H", 0.5, 0.8333, 0.3463], ["H", 0.6667, 0.6667, 0.3463], ["H", 0.6667, 0.1667, 0.3463], ["H", 0.8333, 0.5, 0.3463], ["H", 0.0, 0.8333, 0.3463], ["H", 1.0, 0.3333, 0.3463], ["Ga", 0.0065, 0.5048, 0.0009], ["Ga", 0.169, 0.8344, 0.0056], ["Ga", 0.0077, 0.9981, 0.9958], ["Ga", 0.1723, 0.338, 0.9969], ["Ga", 0.3357, 0.6663, 0.0012], ["Ga", 0.3408, 0.1741, 0.9996], ["Ga", 0.5034, 0.4923, 0.9982], ["Ga", 0.6667, 0.8259, 0.9997], ["Ga", 0.502, 0.9989, 0.0082], ["Ga", 0.6767, 0.3329, 0.0023], ["Ga", 0.8328, 0.657, 0.9968], ["Ga", 0.8401, 0.1665, 0.9976], ["N", 0.1722, 0.6675, 0.0163], ["N", 0.3379, 0.006, 0.0153], ["N", 0.1692, 0.1681, 0.0119], ["N", 0.34, 0.5012, 0.0133], ["N", 0.5024, 0.8318, 0.0147], ["N", 0.5083, 0.332, 0.0145], ["N", 0.6685, 0.6598, 0.0128], ["N", 0.8384, 0.9971, 0.0119], ["N", 0.6726, 0.1619, 0.0144], ["N", 0.8411, 0.5021, 0.0153], ["N", 0.9964, 0.8294, 0.0129], ["N", 0.0031, 0.3346, 0.0128], ["Ga", 0.167, 0.6655, 0.0575], ["Ga", 0.3332, 0.0019, 0.0577], ["Ga", 0.1659, 0.1667, 0.0549], ["Ga", 0.3341, 0.4991, 0.0555], ["Ga", 0.5004, 0.831, 0.0573], ["Ga", 0.5009, 0.3338, 0.0563], ["Ga", 0.667, 0.6646, 0.0552], ["Ga", 0.8347, 0.9999, 0.0547], ["Ga", 0.6699, 0.1681, 0.0571], ["Ga", 0.8353, 0.5019, 0.0566], ["Ga", 0.9967, 0.8327, 0.0556], ["Ga", 0.0007, 0.3334, 0.0553], ["N", 0.0, 0.5, 0.07], ["N", 0.1667, 0.8333, 0.07], ["N", 0.0, 0.0, 0.07], ["N", 0.1667, 0.3333, 0.07], ["N", 0.3333, 0.6667, 0.07], ["N", 0.3333, 0.1667, 0.07], ["N", 0.5, 0.5, 0.07], ["N", 0.6667, 0.8333, 0.07], ["N", 0.5, 0.0, 0.07], ["N", 0.6667, 0.3333, 0.07], ["N", 0.8333, 0.6667, 0.07], ["N", 0.8333, 0.1667, 0.07], ["Ga", 0.0, 0.5, 0.1124], ["Ga", 0.1667, 0.8333, 0.1124], ["Ga", 0.0, 0.0, 0.1124], ["Ga", 0.1667, 0.3333, 0.1124], ["Ga", 0.3333, 0.6667, 0.1124], ["Ga", 0.3333, 0.1667, 0.1124], ["Ga", 0.5, 0.5, 0.1124], ["Ga", 0.6667, 0.8333, 0.1124], ["Ga", 0.5, 0.0, 0.1124], ["Ga", 0.6667, 0.3333, 0.1124], ["Ga", 0.8333, 0.6667, 0.1124], ["Ga", 0.8333, 0.1667, 0.1124], ["N", 0.1667, 0.6667, 0.1262], ["N", 0.3333, 1.0, 0.1262], ["N", 0.1667, 0.1667, 0.1262], ["N", 0.3333, 0.5, 0.1262], ["N", 0.5, 0.8333, 0.1262], ["N", 0.5, 0.3333, 0.1262], ["N", 0.6667, 0.6667, 0.1262], ["N", 0.8333, 1.0, 0.1262], ["N", 0.6667, 0.1667, 0.1262], ["N", 0.8333, 0.5, 0.1262], ["N", 0.0, 0.8333, 0.1262], ["N", 1.0, 0.3333, 0.1262], ["Ga", 0.1667, 0.6667, 0.1685], ["Ga", 0.3333, 1.0, 0.1685], ["Ga", 0.1667, 0.1667, 0.1685], ["Ga", 0.3333, 0.5, 0.1685], ["Ga", 0.5, 0.8333, 0.1685], ["Ga", 0.5, 0.3333, 0.1685], ["Ga", 0.6667, 0.6667, 0.1685], ["Ga", 0.8333, 1.0, 0.1685], ["Ga", 0.6667, 0.1667, 0.1685], ["Ga", 0.8333, 0.5, 0.1685], ["Ga", 0.0, 0.8333, 0.1685], ["Ga", 1.0, 0.3333, 0.1685], ["N", 0.0, 0.5, 0.1824], ["N", 0.1667, 0.8333, 0.1824], ["N", 0.0, 0.0, 0.1824], ["N", 0.1667, 0.3333, 0.1824], ["N", 0.3333, 0.6667, 0.1824], ["N", 0.3333, 0.1667, 0.1824], ["N", 0.5, 0.5, 0.1824], ["N", 0.6667, 0.8333, 0.1824], ["N", 0.5, 0.0, 0.1824], ["N", 0.6667, 0.3333, 0.1824], ["N", 0.8333, 0.6667, 0.1824], ["N", 0.8333, 0.1667, 0.1824], ["Ga", 0.0, 0.5, 0.2247], ["Ga", 0.1667, 0.8333, 0.2247], ["Ga", 0.0, 0.0, 0.2247], ["Ga", 0.1667, 0.3333, 0.2247], ["Ga", 0.3333, 0.6667, 0.2247], ["Ga", 0.3333, 0.1667, 0.2247], ["Ga", 0.5, 0.5, 0.2247], ["Ga", 0.6667, 0.8333, 0.2247], ["Ga", 0.5, 0.0, 0.2247], ["Ga", 0.6667, 0.3333, 0.2247], ["Ga", 0.8333, 0.6667, 0.2247], ["Ga", 0.8333, 0.1667, 0.2247], ["N", 0.1667, 0.6667, 0.2386], ["N", 0.3333, 1.0, 0.2386], ["N", 0.1667, 0.1667, 0.2386], ["N", 0.3333, 0.5, 0.2386], ["N", 0.5, 0.8333, 0.2386], ["N", 0.5, 0.3333, 0.2386], ["N", 0.6667, 0.6667, 0.2386], ["N", 0.8333, 1.0, 0.2386], ["N", 0.6667, 0.1667, 0.2386], ["N", 0.8333, 0.5, 0.2386], ["N", 0.0, 0.8333, 0.2386], ["N", 1.0, 0.3333, 0.2386], ["H", 0.3333, 1.0, 0.2606], ["H", 0.1667, 0.1667, 0.2606], ["H", 0.3333, 0.5, 0.2606], ["H", 0.5, 0.8333, 0.2606], ["H", 0.6667, 0.6667, 0.2606], ["H", 0.6667, 0.1667, 0.2606], ["H", 0.8333, 0.5, 0.2606], ["H", 0.0, 0.8333, 0.2606], ["H", 1.0, 0.3333, 0.2606], ["Er", 0.3783, 0.2329, 0.8703], ["Si", 0.408, 0.0223, 0.7304], ["O", 0.6466, 0.809, 0.961], ["Si", 0.9539, 0.9585, 0.6796], ["O", 0.4483, 0.9666, 0.7589], ["O", 0.1974, 0.7593, 0.9186], ["O", 0.1908, 0.3318, 0.6478], ["O", 0.301, 0.0593, 0.8321], ["Si", 0.7913, 0.4724, 0.6556], ["Si", 0.8942, 0.1586, 0.7168], ["O", 0.8205, 0.2352, 0.7004], ["O", 0.5741, 0.6662, 0.7515], ["O", 0.0526, 0.7123, 0.7833], ["O", 0.1649, 0.8512, 0.6501], ["O", 0.1296, 0.4628, 0.7836], ["O", 0.9492, 0.5014, 0.6458], ["Er", 0.4472, 0.9425, 0.8174], ["O", 0.644, 0.8328, 0.6478], ["O", 0.3015, 0.8947, 0.7077], ["O", 0.481, 0.7211, 0.8989], ["Er", 0.8287, 0.3595, 0.8746], ["O", 0.1769, 0.9638, 0.8839], ["O", 0.6176, 0.3392, 0.804], ["Si", 0.4453, 0.3051, 0.9338], ["Si", 0.7603, 0.4525, 0.9421], ["O", 0.6643, 0.3277, 0.6446], ["O", 0.0843, 0.9681, 0.7675], ["O", 0.7352, 0.9608, 0.8955], ["O", 0.8347, 0.7463, 0.7656], ["O", 0.6142, 0.3932, 0.9244], ["Er", 0.9056, 0.2407, 0.7845], ["O", 0.5386, 0.1218, 0.7076], ["Si", 0.5938, 0.8449, 0.8781], ["O", 0.4771, 0.9983, 0.6483], ["Si", 0.6838, 0.2521, 0.8193], ["Er", 0.1935, 0.1717, 0.7293], ["O", 0.7895, 0.539, 0.8405], ["O", 0.1925, 0.7968, 0.8425], ["O", 0.6219, 0.2174, 0.8518], ["O", 0.5673, 0.8701, 0.7055], ["O", 0.0239, 0.9134, 0.8366], ["Er", 0.1383, 0.1123, 0.8083], ["O", 0.8683, 0.0286, 0.6952], ["O", 0.7335, 0.3322, 0.9657], ["O", 0.3259, 0.6901, 0.961], ["O", 0.35, 0.124, 0.7389], ["Si", 0.6404, 0.4714, 0.8242], ["O", 0.182, 0.3778, 0.9587], ["Er", 0.2686, 0.7012, 0.879], ["O", 0.0233, 0.739, 0.732], ["Si", 0.2201, 0.3849, 0.78], ["O", 0.8644, 0.4427, 0.918], ["O", 0.3325, 0.1996, 0.6409], ["O", 0.1103, 0.5789, 0.6991], ["O", 0.1986, 0.4933, 0.9042], ["Si", 0.168, 0.9288, 0.85], ["O", 0.9414, 0.2438, 0.8852], ["O", 0.8132, 0.6031, 0.9581], ["Er", 0.9141, 0.0315, 0.8601], ["Si", 0.1897, 0.7029, 0.9509], ["Er", 0.7113, 0.3389, 0.7255], ["O", 0.0541, 0.5547, 0.9612], ["O", 0.016, 0.9808, 0.9552], ["Si", 0.0038, 0.802, 0.7624], ["O", 0.0403, 0.5172, 0.8615], ["O", 0.8646, 0.1612, 0.9581], ["O", 0.9766, 0.9939, 0.6461], ["O", 0.9499, 0.1316, 0.8202], ["O", 0.8033, 0.4949, 0.6901], ["O", 0.8879, 0.3915, 0.7532], ["O", 0.6694, 0.8032, 0.8526], ["O", 0.4417, 0.5754, 0.7009], ["O", 0.3329, 0.2799, 0.691], ["Er", 0.0369, 0.3808, 0.6715], ["O", 0.8553, 0.3496, 0.8206], ["Er", 0.381, 0.545, 0.9319], ["O", 0.2872, 0.3687, 0.8091], ["O", 0.815, 0.088, 0.7471], ["Er", 0.4954, 0.6401, 0.8261], ["Er", 0.3473, 0.7273, 0.6893], ["O", 0.4903, 0.8919, 0.861], ["Er", 0.2105, 0.985, 0.9305], ["O", 0.8564, 0.1952, 0.6464], ["Er", 0.0116, 0.3587, 0.9322], ["Er", 0.6656, 0.0407, 0.673], ["Er", 0.0212, 0.7215, 0.6861], ["Er", 0.8149, 0.9644, 0.9393], ["O", 0.4734, 0.4448, 0.9596], ["O", 0.3081, 0.5857, 0.8463], ["O", 0.1613, 0.1889, 0.8587], ["Si", 0.6806, 0.6104, 0.7642], ["O", 0.1058, 0.2245, 0.7702], ["O", 0.3383, 0.6661, 0.7397], ["O", 0.1966, 0.8394, 0.9667], ["O", 0.4051, 0.1593, 0.9119], ["O", 0.6566, 0.4827, 0.7452], ["Si", 0.3332, 0.3299, 0.6586], ["Er", 0.9952, 0.5998, 0.8244], ["Er", 0.3272, 0.0492, 0.6725], ["O", 0.4732, 0.4743, 0.647], ["O", 0.3535, 0.1784, 0.96], ["Er", 0.6369, 0.6701, 0.6735], ["O", 0.3285, 0.4288, 0.7518], ["O", 0.3683, 0.3592, 0.9098], ["Si", 0.4178, 0.5783, 0.735], ["O", 0.6343, 0.5768, 0.7988], ["O", 0.7844, 0.6101, 0.6439], ["O", 0.0591, 0.2697, 0.7134], ["O", 0.5157, 0.4422, 0.8459], ["O", 0.1036, 0.0043, 0.6951], ["Er", 0.1487, 0.3819, 0.8612], ["O", 0.5031, 0.8037, 0.7977], ["Er", 0.092, 0.5828, 0.7472], ["O", 0.2805, 0.6247, 0.6482], ["O", 0.8573, 0.7929, 0.6869], ["O", 0.6551, 0.1161, 0.8007], ["Er", 0.5903, 0.8897, 0.7533]]}, "structure_after_r2scan": {"lattice_angstrom": [[9.567, 5.524, 0.0], [-9.567, 5.524, 0.0], [0.0, 0.0, 46.228]], "sites_fractional": [["Ga", 0.9962, 0.5044, 0.6054], ["Ga", 0.1638, 0.8352, 0.6105], ["Ga", 0.9942, 0.9994, 0.6072], ["Ga", 0.1672, 0.3355, 0.6066], ["Ga", 0.3305, 0.6671, 0.6105], ["Ga", 0.3295, 0.1705, 0.6028], ["Ga", 0.4973, 0.5003, 0.6056], ["Ga", 0.6632, 0.8392, 0.6081], ["Ga", 0.4949, 0.9996, 0.6078], ["Ga", 0.6614, 0.3281, 0.6052], ["Ga", 0.8273, 0.6634, 0.6047], ["Ga", 0.836, 0.1715, 0.608], ["N", 0.165, 0.6707, 0.5945], ["N", 0.3284, 0.0006, 0.5936], ["N", 0.1594, 0.1666, 0.5922], ["N", 0.3317, 0.5021, 0.5931], ["N", 0.4947, 0.8332, 0.5939], ["N", 0.5001, 0.3361, 0.5915], ["N", 0.6626, 0.6701, 0.5935], ["N", 0.8302, 0.0023, 0.5931], ["N", 0.6647, 0.1638, 0.5931], ["N", 0.8284, 0.4977, 0.5914], ["N", 0.9967, 0.832, 0.5941], ["N", 0.0028, 0.3395, 0.5936], ["Ga", 0.1675, 0.6682, 0.5519], ["Ga", 0.3327, 0.9988, 0.5511], ["Ga", 0.1647, 0.1666, 0.5503], ["Ga", 0.3328, 0.501, 0.5511], ["Ga", 0.499, 0.8329, 0.5517], ["Ga", 0.5009, 0.3344, 0.5499], ["Ga", 0.6659, 0.6677, 0.5509], ["Ga", 0.8326, 0.0002, 0.5512], ["Ga", 0.6664, 0.1655, 0.551], ["Ga", 0.8329, 0.4995, 0.5499], ["Ga", 0.0008, 0.8337, 0.5514], ["Ga", 0.0004, 0.3339, 0.551], ["N", 0.0, 0.5, 0.5369], ["N", 0.1667, 0.8333, 0.5369], ["N", 0.0, 0.0, 0.5369], ["N", 0.1667, 0.3333, 0.5369], ["N", 0.3333, 0.6667, 0.5369], ["N", 0.3333, 0.1667, 0.5369], ["N", 0.5, 0.5, 0.5369], ["N", 0.6667, 0.8333, 0.5369], ["N", 0.5, 0.0, 0.5369], ["N", 0.6667, 0.3333, 0.5369], ["N", 0.8333, 0.6667, 0.5369], ["N", 0.8333, 0.1667, 0.5369], ["Ga", 0.0, 0.5, 0.4946], ["Ga", 0.1667, 0.8333, 0.4946], ["Ga", 0.0, 0.0, 0.4946], ["Ga", 0.1667, 0.3333, 0.4946], ["Ga", 0.3333, 0.6667, 0.4946], ["Ga", 0.3333, 0.1667, 0.4946], ["Ga", 0.5, 0.5, 0.4946], ["Ga", 0.6667, 0.8333, 0.4946], ["Ga", 0.5, 0.0, 0.4946], ["Ga", 0.6667, 0.3333, 0.4946], ["Ga", 0.8333, 0.6667, 0.4946], ["Ga", 0.8333, 0.1667, 0.4946], ["N", 0.1667, 0.6667, 0.4807], ["N", 0.3333, 1.0, 0.4807], ["N", 0.1667, 0.1667, 0.4807], ["N", 0.3333, 0.5, 0.4807], ["N", 0.5, 0.8333, 0.4807], ["N", 0.5, 0.3333, 0.4807], ["N", 0.6667, 0.6667, 0.4807], ["N", 0.8333, 1.0, 0.4807], ["N", 0.6667, 0.1667, 0.4807], ["N", 0.8333, 0.5, 0.4807], ["N", 0.0, 0.8333, 0.4807], ["N", 1.0, 0.3333, 0.4807], ["Ga", 0.1667, 0.6667, 0.4384], ["Ga", 0.3333, 1.0, 0.4384], ["Ga", 0.1667, 0.1667, 0.4384], ["Ga", 0.3333, 0.5, 0.4384], ["Ga", 0.5, 0.8333, 0.4384], ["Ga", 0.5, 0.3333, 0.4384], ["Ga", 0.6667, 0.6667, 0.4384], ["Ga", 0.8333, 1.0, 0.4384], ["Ga", 0.6667, 0.1667, 0.4384], ["Ga", 0.8333, 0.5, 0.4384], ["Ga", 0.0, 0.8333, 0.4384], ["Ga", 1.0, 0.3333, 0.4384], ["N", 0.0, 0.5, 0.4245], ["N", 0.1667, 0.8333, 0.4245], ["N", 0.0, 0.0, 0.4245], ["N", 0.1667, 0.3333, 0.4245], ["N", 0.3333, 0.6667, 0.4245], ["N", 0.3333, 0.1667, 0.4245], ["N", 0.5, 0.5, 0.4245], ["N", 0.6667, 0.8333, 0.4245], ["N", 0.5, 0.0, 0.4245], ["N", 0.6667, 0.3333, 0.4245], ["N", 0.8333, 0.6667, 0.4245], ["N", 0.8333, 0.1667, 0.4245], ["Ga", 0.0, 0.5, 0.3822], ["Ga", 0.1667, 0.8333, 0.3822], ["Ga", 0.0, 0.0, 0.3822], ["Ga", 0.1667, 0.3333, 0.3822], ["Ga", 0.3333, 0.6667, 0.3822], ["Ga", 0.3333, 0.1667, 0.3822], ["Ga", 0.5, 0.5, 0.3822], ["Ga", 0.6667, 0.8333, 0.3822], ["Ga", 0.5, 0.0, 0.3822], ["Ga", 0.6667, 0.3333, 0.3822], ["Ga", 0.8333, 0.6667, 0.3822], ["Ga", 0.8333, 0.1667, 0.3822], ["N", 0.1667, 0.6667, 0.3684], ["N", 0.3333, 1.0, 0.3684], ["N", 0.1667, 0.1667, 0.3684], ["N", 0.3333, 0.5, 0.3684], ["N", 0.5, 0.8333, 0.3684], ["N", 0.5, 0.3333, 0.3684], ["N", 0.6667, 0.6667, 0.3684], ["N", 0.8333, 1.0, 0.3684], ["N", 0.6667, 0.1667, 0.3684], ["N", 0.8333, 0.5, 0.3684], ["N", 0.0, 0.8333, 0.3684], ["N", 1.0, 0.3333, 0.3684], ["H", 0.3333, 1.0, 0.3463], ["H", 0.1667, 0.1667, 0.3463], ["H", 0.3333, 0.5, 0.3463], ["H", 0.5, 0.8333, 0.3463], ["H", 0.6667, 0.6667, 0.3463], ["H", 0.6667, 0.1667, 0.3463], ["H", 0.8333, 0.5, 0.3463], ["H", 0.0, 0.8333, 0.3463], ["H", 1.0, 0.3333, 0.3463], ["Ga", 0.0052, 0.5049, 0.0006], ["Ga", 0.1669, 0.8334, 0.0055], ["Ga", 0.005, 0.9977, 0.996], ["Ga", 0.1698, 0.3372, 0.9971], ["Ga", 0.3345, 0.6666, 0.0012], ["Ga", 0.3389, 0.1733, 0.0], ["Ga", 0.5012, 0.4918, 0.9981], ["Ga", 0.6686, 0.8289, 0.9992], ["Ga", 0.5011, 0.9986, 0.0077], ["Ga", 0.6762, 0.3322, 0.0022], ["Ga", 0.8296, 0.655, 0.9964], ["Ga", 0.8387, 0.1654, 0.9973], ["N", 0.1709, 0.6671, 0.0161], ["N", 0.3365, 0.005, 0.0152], ["N", 0.1677, 0.1676, 0.0121], ["N", 0.3382, 0.501, 0.0132], ["N", 0.5021, 0.8317, 0.0144], ["N", 0.5077, 0.3319, 0.0144], ["N", 0.667, 0.6602, 0.0124], ["N", 0.8386, 0.9986, 0.0124], ["N", 0.6719, 0.1615, 0.0144], ["N", 0.8402, 0.5021, 0.0151], ["N", 0.9944, 0.8282, 0.0127], ["N", 0.0011, 0.3345, 0.0127], ["Ga", 0.1667, 0.6653, 0.0574], ["Ga", 0.3331, 0.0018, 0.0576], ["Ga", 0.1654, 0.1667, 0.0549], ["Ga", 0.3338, 0.4992, 0.0554], ["Ga", 0.5005, 0.8311, 0.057], ["Ga", 0.5009, 0.3339, 0.0562], ["Ga", 0.6668, 0.6648, 0.0549], ["Ga", 0.8348, 0.0003, 0.0548], ["Ga", 0.6698, 0.1678, 0.0569], ["Ga", 0.8353, 0.5021, 0.0564], ["Ga", 0.9961, 0.8324, 0.0554], ["Ga", 0.0003, 0.3335, 0.0551], ["N", 0.0, 0.5, 0.07], ["N", 0.1667, 0.8333, 0.07], ["N", 0.0, 0.0, 0.07], ["N", 0.1667, 0.3333, 0.07], ["N", 0.3333, 0.6667, 0.07], ["N", 0.3333, 0.1667, 0.07], ["N", 0.5, 0.5, 0.07], ["N", 0.6667, 0.8333, 0.07], ["N", 0.5, 0.0, 0.07], ["N", 0.6667, 0.3333, 0.07], ["N", 0.8333, 0.6667, 0.07], ["N", 0.8333, 0.1667, 0.07], ["Ga", 0.0, 0.5, 0.1124], ["Ga", 0.1667, 0.8333, 0.1124], ["Ga", 0.0, 0.0, 0.1124], ["Ga", 0.1667, 0.3333, 0.1124], ["Ga", 0.3333, 0.6667, 0.1124], ["Ga", 0.3333, 0.1667, 0.1124], ["Ga", 0.5, 0.5, 0.1124], ["Ga", 0.6667, 0.8333, 0.1124], ["Ga", 0.5, 0.0, 0.1124], ["Ga", 0.6667, 0.3333, 0.1124], ["Ga", 0.8333, 0.6667, 0.1124], ["Ga", 0.8333, 0.1667, 0.1124], ["N", 0.1667, 0.6667, 0.1262], ["N", 0.3333, 1.0, 0.1262], ["N", 0.1667, 0.1667, 0.1262], ["N", 0.3333, 0.5, 0.1262], ["N", 0.5, 0.8333, 0.1262], ["N", 0.5, 0.3333, 0.1262], ["N", 0.6667, 0.6667, 0.1262], ["N", 0.8333, 1.0, 0.1262], ["N", 0.6667, 0.1667, 0.1262], ["N", 0.8333, 0.5, 0.1262], ["N", 0.0, 0.8333, 0.1262], ["N", 1.0, 0.3333, 0.1262], ["Ga", 0.1667, 0.6667, 0.1685], ["Ga", 0.3333, 1.0, 0.1685], ["Ga", 0.1667, 0.1667, 0.1685], ["Ga", 0.3333, 0.5, 0.1685], ["Ga", 0.5, 0.8333, 0.1685], ["Ga", 0.5, 0.3333, 0.1685], ["Ga", 0.6667, 0.6667, 0.1685], ["Ga", 0.8333, 1.0, 0.1685], ["Ga", 0.6667, 0.1667, 0.1685], ["Ga", 0.8333, 0.5, 0.1685], ["Ga", 0.0, 0.8333, 0.1685], ["Ga", 1.0, 0.3333, 0.1685], ["N", 0.0, 0.5, 0.1824], ["N", 0.1667, 0.8333, 0.1824], ["N", 0.0, 0.0, 0.1824], ["N", 0.1667, 0.3333, 0.1824], ["N", 0.3333, 0.6667, 0.1824], ["N", 0.3333, 0.1667, 0.1824], ["N", 0.5, 0.5, 0.1824], ["N", 0.6667, 0.8333, 0.1824], ["N", 0.5, 0.0, 0.1824], ["N", 0.6667, 0.3333, 0.1824], ["N", 0.8333, 0.6667, 0.1824], ["N", 0.8333, 0.1667, 0.1824], ["Ga", 0.0, 0.5, 0.2247], ["Ga", 0.1667, 0.8333, 0.2247], ["Ga", 0.0, 0.0, 0.2247], ["Ga", 0.1667, 0.3333, 0.2247], ["Ga", 0.3333, 0.6667, 0.2247], ["Ga", 0.3333, 0.1667, 0.2247], ["Ga", 0.5, 0.5, 0.2247], ["Ga", 0.6667, 0.8333, 0.2247], ["Ga", 0.5, 0.0, 0.2247], ["Ga", 0.6667, 0.3333, 0.2247], ["Ga", 0.8333, 0.6667, 0.2247], ["Ga", 0.8333, 0.1667, 0.2247], ["N", 0.1667, 0.6667, 0.2386], ["N", 0.3333, 1.0, 0.2386], ["N", 0.1667, 0.1667, 0.2386], ["N", 0.3333, 0.5, 0.2386], ["N", 0.5, 0.8333, 0.2386], ["N", 0.5, 0.3333, 0.2386], ["N", 0.6667, 0.6667, 0.2386], ["N", 0.8333, 1.0, 0.2386], ["N", 0.6667, 0.1667, 0.2386], ["N", 0.8333, 0.5, 0.2386], ["N", 0.0, 0.8333, 0.2386], ["N", 1.0, 0.3333, 0.2386], ["H", 0.3333, 1.0, 0.2606], ["H", 0.1667, 0.1667, 0.2606], ["H", 0.3333, 0.5, 0.2606], ["H", 0.5, 0.8333, 0.2606], ["H", 0.6667, 0.6667, 0.2606], ["H", 0.6667, 0.1667, 0.2606], ["H", 0.8333, 0.5, 0.2606], ["H", 0.0, 0.8333, 0.2606], ["H", 1.0, 0.3333, 0.2606], ["Er", 0.3536, 0.2283, 0.8719], ["Si", 0.4071, 0.0221, 0.7289], ["O", 0.6592, 0.8243, 0.9606], ["Si", 0.9631, 0.9597, 0.6792], ["O", 0.4535, 0.97, 0.7567], ["O", 0.1978, 0.7623, 0.9182], ["O", 0.1936, 0.3436, 0.6483], ["O", 0.2903, 0.0483, 0.8383], ["Si", 0.8014, 0.4786, 0.6564], ["Si", 0.8921, 0.148, 0.7169], ["O", 0.8156, 0.2234, 0.7008], ["O", 0.577, 0.66, 0.7565], ["O", 0.044, 0.68, 0.7854], ["O", 0.1701, 0.8554, 0.6504], ["O", 0.1352, 0.4479, 0.7801], ["O", 0.9571, 0.5029, 0.6461], ["Er", 0.4817, 0.965, 0.8222], ["O", 0.6584, 0.8424, 0.6481], ["O", 0.3016, 0.892, 0.7057], ["O", 0.4725, 0.7126, 0.902], ["Er", 0.8193, 0.343, 0.8748], ["O", 0.1346, 0.9641, 0.8876], ["O", 0.6115, 0.3207, 0.8062], ["Si", 0.4331, 0.2972, 0.9341], ["Si", 0.7516, 0.4458, 0.9418], ["O", 0.6729, 0.334, 0.6453], ["O", 0.0904, 0.9439, 0.7755], ["O", 0.7385, 0.935, 0.8923], ["O", 0.8387, 0.7317, 0.7682], ["O", 0.6018, 0.3813, 0.9253], ["Er", 0.9214, 0.2395, 0.7826], ["O", 0.5332, 0.1282, 0.7058], ["Si", 0.5859, 0.8168, 0.8783], ["O", 0.4877, 0.0102, 0.6476], ["Si", 0.702, 0.2477, 0.8156], ["Er", 0.2089, 0.188, 0.7263], ["O", 0.7746, 0.5048, 0.845], ["O", 0.1606, 0.7816, 0.851], ["O", 0.6437, 0.1794, 0.8474], ["O", 0.5715, 0.8847, 0.7074], ["O", 0.0135, 0.9127, 0.8381], ["Er", 0.1348, 0.098, 0.8083], ["O", 0.8697, 0.0222, 0.6945], ["O", 0.7339, 0.3299, 0.9657], ["O", 0.3216, 0.6871, 0.9609], ["O", 0.3379, 0.1126, 0.7382], ["Si", 0.6295, 0.4501, 0.827], ["O", 0.1729, 0.3753, 0.959], ["Er", 0.2725, 0.7005, 0.8801], ["O", 0.0365, 0.738, 0.7346], ["Si", 0.234, 0.3796, 0.7775], ["O", 0.8527, 0.4337, 0.9172], ["O", 0.3324, 0.2044, 0.642], ["O", 0.1192, 0.5774, 0.6996], ["O", 0.1896, 0.4954, 0.9061], ["Si", 0.1486, 0.9216, 0.8547], ["O", 0.9364, 0.2358, 0.8883], ["O", 0.8032, 0.5962, 0.9579], ["Er", 0.9264, 0.0388, 0.8601], ["Si", 0.1871, 0.7024, 0.9503], ["Er", 0.7173, 0.3395, 0.7248], ["O", 0.0495, 0.5543, 0.9606], ["O", 0.012, 0.9812, 0.9554], ["Si", 0.0072, 0.7839, 0.7662], ["O", 0.0251, 0.496, 0.8621], ["O", 0.8626, 0.1593, 0.9578], ["O", 0.9867, 0.0018, 0.646], ["O", 0.9488, 0.121, 0.8184], ["O", 0.817, 0.4986, 0.691], ["O", 0.8936, 0.3833, 0.7506], ["O", 0.6289, 0.7462, 0.8529], ["O", 0.4745, 0.5963, 0.7022], ["O", 0.3425, 0.3031, 0.6914], ["Er", 0.0271, 0.3718, 0.6735], ["O", 0.8691, 0.3559, 0.8159], ["Er", 0.368, 0.5363, 0.9329], ["O", 0.3202, 0.3925, 0.8056], ["O", 0.8217, 0.0794, 0.7476], ["Er", 0.4727, 0.6224, 0.822], ["Er", 0.3577, 0.7278, 0.6919], ["O", 0.4896, 0.88, 0.8632], ["Er", 0.1992, 0.9811, 0.9316], ["O", 0.8579, 0.1965, 0.6468], ["Er", 0.0016, 0.3578, 0.9332], ["Er", 0.667, 0.0381, 0.6729], ["Er", 0.0437, 0.7323, 0.6891], ["Er", 0.8198, 0.9699, 0.937], ["O", 0.4641, 0.4408, 0.9599], ["O", 0.3006, 0.5779, 0.8478], ["O", 0.1534, 0.1957, 0.8575], ["Si", 0.6828, 0.599, 0.7675], ["O", 0.1237, 0.2152, 0.7701], ["O", 0.3495, 0.6649, 0.7408], ["O", 0.1916, 0.8368, 0.9666], ["O", 0.3897, 0.151, 0.9119], ["O", 0.6589, 0.4725, 0.7478], ["Si", 0.3371, 0.3399, 0.6585], ["Er", 0.9836, 0.5964, 0.8284], ["Er", 0.3369, 0.0485, 0.6709], ["O", 0.4785, 0.482, 0.6465], ["O", 0.3452, 0.1727, 0.9604], ["Er", 0.651, 0.6766, 0.6719], ["O", 0.3335, 0.4224, 0.7477], ["O", 0.3536, 0.3525, 0.911], ["Si", 0.4337, 0.5818, 0.7358], ["O", 0.638, 0.5645, 0.8023], ["O", 0.7866, 0.6105, 0.6439], ["O", 0.0561, 0.2645, 0.7135], ["O", 0.5015, 0.4124, 0.8479], ["O", 0.1135, 0.012, 0.6949], ["Er", 0.1413, 0.3847, 0.8649], ["O", 0.5043, 0.8126, 0.8001], ["Er", 0.0943, 0.5719, 0.748], ["O", 0.3186, 0.6569, 0.6491], ["O", 0.8719, 0.7926, 0.6858], ["O", 0.6737, 0.1169, 0.7951], ["Er", 0.5924, 0.8961, 0.7556]]}, "definitions": "The barrier for holes is the channel's valence edge less the insulator's, and that for electrons is the insulator's conduction edge less the channel's. By our own rule, the glass's valence edge passes over one filled level for every 20 anions, which in oxides usually puts it 0.2 to 0.7 eV under the highest, and with nitrogen can put it further. Its conduction edge passes over up to as many empty levels that are spread over fewer than ten atoms.", "run_times": ["r²SCAN and HSE06 on the channel's crystal in our DFT code (4 atoms): 11 s on 16 vCPUs (Intel Xeon).", "melt, quench and vibrations of the glass with PET-MAD, 6 runs (108 atoms): 852 to 1,133 s each on 4 vCPUs (Intel Xeon).", "r²SCAN relaxation of the glass in our DFT code, 6 runs (108 atoms): 168 to 344 s each on 16 vCPUs (AMD EPYC).", "levels of the glass in our DFT code, once with HSE06 and twice with dielectric-dependent PBE0, 6 runs (108 atoms): 267 to 700 s each on 16 vCPUs (AMD EPYC, Intel Xeon).", "melt and quench of the insulator on the channel with PET-MAD, 10 runs (285 atoms): 665 to 1,857 s each on 16 vCPUs (AMD EPYC, Intel Xeon).", "r²SCAN relaxation of the stack in our DFT code, 10 runs (375 atoms): 741 to 1,275 s each on 16 vCPUs (Intel Xeon)."]}